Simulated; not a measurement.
{"formula": "La4N2S3", "space_group": "Pnnm", "property": "phonon spectrum", "method": {"name": "harmonic phonons by finite displacements in r²SCAN", "program": "The DFT code for the forces and phonopy 4.13 for the interpolation, with our own scripts for the force constants and sums", "known_error": "In our tests of r²SCAN on insulators without moments, the highest optical frequency at Γ, without any longitudinal shift, was typically 1.3% from the measured one (91 crystals) and the entropy at 298 K 1.2% (62), with nine in ten within about 6 and 4%, but one soft polar mode was 30% too low."}, "notes": ["The force constants are from frozen waves at 12 distinct wavevectors, on a superlattice that is at least 13 Å across.", "The LO–TO splitting is from Born charges and ε∞ found by perturbation theory with r²SCAN.", "The optical frequencies at Γ are without the shift of the longitudinal modes.", "The sums over the modes are given whether or not the crystal survives to each temperature, and leave out anharmonicity and thermal expansion.", "An instability between the calculated wavevectors could be missed, as could a weak one to a uniform strain.", "The Debye temperature is that of a Debye spectrum with the same mean frequency, and can lie far from the usual one, which rests on the sound waves.", "The dispersion's lines are in the reciprocal axes of the conventional cell, and run from Γ up to the wave that doubles the primitive cell. A point with * is interpolated, which is least sure for the lowest branches, and can make a real mode imaginary. At ζ = 0 the longitudinal modes have their shift for that direction.", "Wavevectors q are in the reciprocal axes of the conventional cell.", "The remaining notes are on the crystal's structure and ground state.", "The gap in r²SCAN is typically 20 to 30% too narrow, by our tests."], "structure": {"cell": {"a": 6.719, "b": 15.664, "c": 4.087}, "sites": [["La", "4g", 0.2197, 0.4349, 0], ["La", "4g", 0.2713, 0.1555, 0], ["N", "4g", 0.1271, 0.5831, 0], ["S", "2a", 0, 0, 0], ["S", "4g", 0.2892, 0.7985, 0]], "relaxed_in": "r²SCAN", "starting_structure": "a calculated one from the Materials Project"}, "values": {"has_imaginary_modes": false, "highest_frequency_cm-1": 537, "optical_frequencies_at_gamma_cm-1": [37, 56, 64, 68, 80, 82, 88, 98, 103, 105, 108, 111, 113, 115, 117, 121, 121, 141, 158, 158, 160, 161, 178, 198, 198, 198, 201, 204, 208, 211, 214, 215, 216, 233, 249, 249, 250, 253, 254, 258, 284, 284, 295, 379, 380, 416, 446, 475, 500, 513, 514], "highest_longitudinal_frequency_at_gamma_cm-1": 535, "frequencies_at_zone_boundary_cm-1": {"q = (1/2, 0, 0)": [23, 23, 55, 55, 65, 65, 73, 73, 76, 76, 85, 85, 106, 106, 110, 110, 114, 114, 131, 131, 149, 149, 166, 166, 177, 177, 193, 193, 194, 194, 204, 204, 213, 213, 217, 217, 236, 236, 236, 236, 267, 267, 286, 286, 294, 294, 373, 373, 436, 436, 507, 507, 532, 532], "q = (0, 1/2, 0)": [24, 24, 32, 32, 54, 54, 76, 76, 77, 77, 100, 100, 110, 110, 111, 111, 114, 114, 124, 124, 150, 150, 156, 156, 173, 173, 198, 198, 202, 202, 204, 204, 213, 213, 221, 221, 248, 248, 251, 251, 255, 255, 284, 284, 294, 294, 380, 380, 452, 452, 508, 508, 514, 514], "q = (1/2, 1/2, 0)": [24, 24, 53, 53, 69, 69, 71, 71, 80, 80, 87, 87, 101, 101, 110, 110, 112, 112, 131, 131, 149, 149, 166, 166, 185, 185, 186, 186, 194, 194, 201, 201, 212, 212, 228, 228, 229, 229, 236, 236, 267, 267, 286, 286, 294, 294, 373, 373, 434, 434, 509, 509, 532, 532], "q = (1/2, 0, 1/2)": [70, 70, 73, 73, 81, 81, 96, 96, 106, 106, 112, 112, 122, 122, 128, 128, 132, 132, 151, 151, 154, 154, 162, 162, 166, 166, 191, 191, 196, 196, 218, 218, 223, 223, 227, 227, 228, 228, 232, 232, 251, 251, 314, 314, 367, 367, 420, 420, 442, 442, 457, 457, 462, 462], "q = (1/2, 1/2, 1/2)": [70, 70, 74, 74, 79, 79, 97, 97, 104, 104, 112, 112, 122, 122, 128, 128, 133, 133, 153, 153, 155, 155, 155, 155, 170, 170, 191, 191, 197, 197, 214, 214, 223, 223, 227, 227, 229, 229, 235, 235, 252, 252, 314, 314, 367, 367, 420, 420, 442, 442, 458, 458, 462, 462], "q = (0, 0, 1/2)": [86, 86, 88, 88, 99, 99, 103, 103, 109, 109, 114, 114, 118, 118, 130, 130, 139, 139, 140, 140, 143, 143, 161, 161, 163, 163, 180, 180, 190, 190, 207, 207, 223, 223, 223, 223, 232, 232, 249, 249, 259, 259, 311, 311, 364, 364, 416, 416, 454, 454, 457, 457, 458, 458], "q = (0, 1/2, 1/2)": [86, 86, 88, 88, 98, 98, 103, 103, 111, 111, 114, 114, 118, 118, 129, 129, 135, 135, 140, 140, 147, 147, 160, 160, 164, 164, 179, 179, 191, 191, 208, 208, 218, 218, 229, 229, 229, 229, 249, 249, 259, 259, 311, 311, 364, 364, 416, 416, 454, 454, 456, 456, 458, 458]}, "dispersion_cm-1": {"(ζ, 0, 0)": {"ζ = 0": [0, 0, 0, 37, 56, 64, 68, 80, 82, 89, 98, 103, 105, 108, 111, 115, 117, 121, 121, 133, 141, 158, 160, 161, 161, 178, 198, 198, 198, 201, 208, 211, 214, 215, 216, 219, 233, 249, 249, 250, 253, 258, 284, 284, 291, 295, 379, 380, 416, 475, 498, 500, 514, 535], "ζ = 1/4*": [26, 36, 37, 39, 47, 64, 69, 72, 80, 83, 91, 98, 109, 109, 111, 112, 116, 120, 127, 138, 139, 150, 153, 168, 179, 180, 190, 194, 195, 200, 204, 210, 214, 216, 216, 216, 233, 238, 241, 245, 262, 265, 285, 285, 292, 294, 373, 377, 422, 464, 499, 511, 516, 537], "ζ = 1/2": [23, 23, 55, 55, 65, 65, 73, 73, 76, 76, 85, 85, 106, 106, 110, 110, 114, 114, 131, 131, 149, 149, 166, 166, 177, 177, 193, 193, 194, 194, 204, 204, 213, 213, 217, 217, 236, 236, 236, 236, 267, 267, 286, 286, 294, 294, 373, 373, 436, 436, 507, 507, 532, 532]}, "(0, ζ, 0)": {"ζ = 0": [0, 0, 0, 37, 56, 64, 68, 80, 82, 88, 98, 103, 105, 108, 111, 113, 115, 117, 121, 121, 141, 158, 159, 160, 161, 178, 198, 198, 201, 203, 204, 208, 211, 214, 216, 233, 244, 249, 249, 250, 254, 258, 284, 284, 292, 295, 379, 380, 446, 461, 500, 513, 514, 514], "ζ = 1/4*": [13, 16, 27, 33, 46, 70, 71, 75, 80, 82, 99, 102, 107, 109, 111, 113, 115, 115, 121, 125, 142, 155, 157, 159, 167, 177, 198, 199, 200, 203, 204, 206, 212, 215, 216, 229, 247, 248, 249, 252, 253, 257, 284, 284, 292, 295, 379, 380, 448, 458, 502, 512, 514, 514], "ζ = 1/2": [24, 24, 32, 32, 54, 54, 76, 76, 77, 77, 100, 100, 110, 110, 111, 111, 114, 114, 124, 124, 150, 150, 156, 156, 173, 173, 198, 198, 202, 202, 204, 204, 213, 213, 221, 221, 248, 248, 251, 251, 255, 255, 284, 284, 294, 294, 380, 380, 452, 452, 508, 508, 514, 514]}, "(0, 0, ζ)": {"ζ = 0": [0, 0, 0, 37, 56, 64, 68, 80, 82, 88, 98, 105, 108, 111, 113, 115, 116, 117, 121, 121, 141, 158, 158, 160, 161, 178, 198, 198, 198, 201, 204, 211, 214, 215, 216, 218, 233, 249, 250, 253, 254, 254, 258, 284, 295, 379, 380, 416, 445, 446, 475, 500, 513, 514], "ζ = 1/4": [57, 58, 64, 69, 77, 79, 88, 99, 103, 105, 110, 114, 114, 116, 119, 121, 128, 133, 133, 134, 143, 152, 153, 155, 159, 167, 187, 188, 190, 192, 199, 212, 219, 219, 221, 222, 229, 231, 249, 250, 255, 258, 293, 295, 369, 371, 410, 411, 438, 450, 465, 477, 483, 485], "ζ = 1/2": [86, 86, 88, 88, 99, 99, 103, 103, 109, 109, 114, 114, 118, 118, 130, 130, 139, 139, 140, 140, 143, 143, 161, 161, 163, 163, 180, 180, 190, 190, 207, 207, 223, 223, 223, 223, 232, 232, 249, 249, 259, 259, 311, 311, 364, 364, 416, 416, 454, 454, 457, 457, 458, 458]}}, "density_of_states": {"bin_width_cm-1": 40, "percent_of_modes": [1, 8, 18, 16, 12, 16, 8, 3, 1, 4, 4, 5, 4, 0]}, "mean_frequency_cm-1": 210, "mean_frequency_by_element_cm-1": {"La": 125, "N": 390, "S": 204}, "debye_temperature_of_the_mean_frequency_K": 404, "widest_gap_cm-1": 0, "zero_point_energy_meV_per_atom": 39.1, "vibrational_free_energy_meV_per_atom": {"50 K": 39, "100 K": 35, "200 K": 19, "298 K": -8, "600 K": -132, "1000 K": -354}, "vibrational_entropy_J_per_K_mol_atoms": {"50 K": 3.1, "100 K": 9.9, "200 K": 21.8, "298 K": 30.4, "600 K": 46.8, "1000 K": 59.3}, "isochoric_heat_capacity_J_per_K_mol_atoms": {"50 K": 6.2, "100 K": 13.7, "200 K": 20.2, "298 K": 22.4, "600 K": 24.3, "1000 K": 24.7}, "isochoric_specific_heat_at_298_K_J_per_g_K": 0.297, "mean_on_site_force_constant_N_per_m": {"La": 157, "N": 133, "S": 87}, "rms_displacement_along_one_axis_at_298_K_Å": {"La": 0.083, "N": 0.092, "S": 0.104}, "rms_displacement_along_one_axis_at_0_K_Å": {"La": 0.035, "N": 0.06, "S": 0.055}, "rms_displacement_by_axis_at_298_K_Å": {"La": {"a": 0.097, "b": 0.077, "c": 0.074}, "N": {"a": 0.1, "b": 0.085, "c": 0.09}, "S": {"a": 0.125, "b": 0.096, "c": 0.087}}}, "ground_state": {"method": "r²SCAN", "program": "dft", "energy_above_hull_meV_per_atom": 0, "magnetic_order": "none"}, "notes_on_the_results": {"notes": ["The zone's boundary is listed only where a wave doubles the cell. The softest mode there has 70% of its kinetic energy on La and 28% on S. S moves furthest.", "The spectrum has no gap wider than 6 cm⁻¹."]}, "run_times": {"this_property": ["r²SCAN single point (18 atoms, 64 k-points): 38 s on 4 vCPUs (AMD EPYC).", "r²SCAN single point, 78 runs: from 15 s (18 atoms, 64 k-points) to 55 s (36 atoms, 32 k-points) on 16 vCPUs, summing to 42 min.", "r²SCAN single point, 28 runs (72 atoms, 16 k-points): 44 to 87 s each on 16 vCPUs (AMD EPYC), summing to 31 min.", "r²SCAN DFPT permittivity and Born charges with their ground state (18 atoms, 32 k-points, further k-points of its own for the field's response): 51 s on 16 vCPUs (AMD EPYC).", "phonopy, phonon spectrum and thermal properties from given force constants (18 atoms): 3 s on 4 vCPUs (AMD EPYC).", "phonopy, phonon density of states from given force constants (18 atoms): 2 s on 4 vCPUs (AMD EPYC).", "phonopy, phonon dispersion from given force constants (18 atoms): 2 s on 4 vCPUs (AMD EPYC).", "Together these used 20 vCPU-hours."]}}